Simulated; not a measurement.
{"material": "amorphous SiO₂/largely crystalline HfO₂ with an oxide layer of 75% Ta and 25% Ce", "family": "dipole layers between amorphous silica and largely crystalline hafnia", "design": {"dopant": "Ce", "codopant": "Ta", "share": 75}, "added_cations_1e14_per_cm2": {"Ce": 1.81, "Ta": 5.44}, "method": "Learned potentials made this structure. NEP89 quenched the two films, and PET-MAD relaxed them, and then, with every mass set to 25 u, melted the middle of the stack at 5000 K, held it at 3200 K for 4.5 ps, cooled it to 1400 K in 9 ps and then to 100 K, and relaxed it. r²SCAN at 500 eV (PAW, Γ point, dipole correction) then relaxed it for up to 12 steps, towards 0.12 eV/Å. Atoms tagged 0 stayed where the potentials put them, and those tagged 2 moved as one body. The undoped stacks' and crystalline oxides' values were calculated beforehand in the DFT code, with the same PAW files. A threshold shift is the vacuum step of a blank, which is the same stack with a layer of HfO₂, less this stack's.", "check_against_measurements": "This method missed its check: for six elements, differences between mean shifts were 0.32 V off, where 0.25 was allowed and predicting no change gives 0.44. That supports a large change's direction, and not its size. The other quantities are unchecked. No measured shift was compared for Ce.", "limits": "There is no silicon channel, gate metal or fixed charge, and the layer was put at the interface by hand. The potentials have no explicit long-range electrostatics. PET-MAD's energies favour large dipoles more than r²SCAN's do, so it probably exaggerates differences between layers. The slab's free faces can set its gap. The melt's height is fixed by an assumed volume for each oxide, which the added thickness mostly repeats.", "note": "This is one small glass. Its step scatters from glass to glass by 0.6 to 1.2 V, depending on the layer, so only the mean of many is a prediction. A state's shares are as the DFT code divides it among the atoms, and another division would give other shares.", "zero_of_the_shifts": "The blank only adds HfO₂ to HfO₂, which should shift nothing, yet its vacuum step lies 0.26 ± 0.05 V from that of the stack with no layer, for an unknown cause. So the zero of these shifts is unsure by about that much, and those from the blank were mostly more negative than the measured ones.", "threshold_shift_of_all_cells_V": {"mean": -0.377, "standard_error": 0.063, "cells": 125, "mean_from_the_stack_with_no_layer": -0.113}, "r2SCAN": {"vacuum_step_hafnia_less_silica_eV": -1.181, "slab_gap_eV": 0.526, "highest_filled_state_shares": {"O": 0.96, "Si": 0.0, "Hf": 0.04, "Ce": 0.0, "Ta": 0.0}, "lowest_empty_state_shares": {"O": 0.04, "Si": 0.0, "Hf": 0.0, "Ce": 0.95, "Ta": 0.0}, "threshold_shift_V": 0.165, "largest_force_left_eV_per_angstrom": 0.054, "dopants": {"Ce": {"effective_coordination_number": 4.7, "oxygen_bond_angstrom": 2.224, "share_of_its_oxygens_on_Si": 0.36, "share_of_its_oxygens_on_Hf": 0.27}, "Ta": {"effective_coordination_number": 4.74, "oxygen_bond_angstrom": 1.921, "share_of_its_oxygens_on_Si": 0.29, "share_of_its_oxygens_on_Hf": 0.68}}, "Si_O_Si_bridges": 41, "oxygens_on_one_Si": 14, "O_O_bonds": 0}, "structure_from_the_learned_potentials": {"cell_angstrom": [10.5, 10.5, 30.0], "elements": "O Si O O O Si Si Si Si O O Si O O O O Si O O O O O O Si O Si O O O O O Si O O O O Si O O Si O O Si O Si Si O O O Si Si Si Si O Si Si O Si O O O Si Si O O O O O O O O O O Hf O O O Hf Hf Hf O O O Hf O O O O Hf Hf Hf Hf O Hf Hf O O O O O Hf Hf O O O Hf Hf Hf O O O O O O O Hf O O O O O O O Hf O O Hf Hf Hf O O Hf O O O O Hf O O O O O O Hf Ce O O Ta Ta O O O O O O Ta O O O Ta O O O O Ce Ta O O O Ta O", "tags": "100111011111110000011000110101110111101010111000010100011101000001110001222211122121211111112122112221212221222211121112211212122111221122112212111111111111111111111111111", "positions_angstrom": [[5.436, 8.894, 9.48], [4.524, 10.298, 6.015], [1.972, 4.996, 6.561], [3.455, 10.439, 10.182], [4.104, 5.955, 10.734], [2.088, 3.203, 11.441], [3.104, 3.962, 7.131], [8.081, 6.628, 11.338], [6.012, 8.782, 10.963], [0.746, 8.38, 10.61], [6.494, 10.234, 11.478], [1.285, 8.322, 12.141], [1.704, 1.66, 11.134], [7.631, 3.027, 10.687], [4.598, 0.019, 7.653], [3.506, 0.895, 5.352], [0.924, 6.164, 7.026], [7.426, 4.479, 6.408], [9.435, 8.549, 8.725], [10.129, 3.599, 15.742], [7.348, 7.941, 10.762], [1.912, 10.171, 6.957], [0.801, 6.593, 8.595], [9.848, 1.529, 6.359], [2.437, 7.209, 12.192], [3.922, 6.538, 14.986], [3.828, 8.836, 5.791], [6.739, 8.731, 15.08], [4.62, 3.964, 6.464], [9.364, 3.479, 12.936], [3.694, 3.395, 11.08], [10.361, 7.502, 9.579], [3.237, 8.404, 8.31], [6.594, 9.977, 18.065], [4.863, 3.948, 15.634], [4.343, 6.07, 13.487], [2.749, 0.464, 11.556], [7.57, 10.186, 7.608], [8.198, 6.643, 12.939], [2.565, 8.672, 6.835], [0.321, 7.977, 13.37], [9.697, 3.078, 6.766], [8.037, 2.824, 12.245], [3.631, 1.042, 12.823], [3.977, 6.83, 12.095], [2.15, 1.126, 6.235], [9.974, 0.565, 7.672], [9.91, 5.659, 6.642], [6.497, 2.114, 6.995], [3.27, 4.705, 10.162], [7.138, 0.727, 6.425], [8.113, 10.466, 11.512], [8.919, 4.444, 7.114], [8.658, 4.427, 8.733], [4.135, 9.626, 8.938], [7.348, 4.283, 9.682], [4.934, 8.126, 11.968], [10.32, 3.167, 17.311], [6.092, 4.233, 8.61], [1.962, 9.789, 12.353], [2.488, 2.455, 7.131], [8.942, 10.105, 8.49], [6.124, 3.7, 7.067], [1.508, 7.546, 6.352], [8.492, 1.073, 5.58], [7.126, 5.444, 10.768], [8.697, 0.156, 10.004], [9.476, 6.527, 10.516], [3.309, 4.565, 8.596], [6.03, 0.002, 5.479], [0.724, 1.404, 5.502], [1.655, 4.466, 10.49], [3.572, 2.617, 22.83], [5.322, 3.733, 23.111], [0.075, 5.143, 22.63], [5.315, 5.104, 24.58], [1.411, 5.868, 19.724], [1.825, 1.431, 18.645], [7.079, 10.106, 20.379], [7.075, 1.15, 24.221], [7.073, 10.394, 22.639], [9.55, 8.142, 18.368], [1.821, 10.354, 24.593], [2.799, 8.766, 16.846], [7.069, 7.867, 22.822], [5.084, 9.487, 20.948], [0.361, 10.21, 19.097], [4.057, 4.739, 18.084], [7.021, 3.131, 20.039], [3.74, 8.253, 19.88], [10.204, 0.688, 20.71], [3.833, 0.962, 20.797], [3.56, 5.144, 22.63], [6.024, 5.167, 17.372], [8.826, 3.732, 23.114], [8.819, 5.107, 24.581], [9.592, 4.178, 18.325], [5.803, 1.28, 19.961], [8.827, 10.354, 24.591], [5.322, 10.355, 24.594], [5.32, 8.985, 23.121], [3.517, 4.628, 20.274], [3.569, 10.393, 22.637], [2.075, 8.065, 18.558], [0.074, 2.617, 22.832], [3.566, 6.395, 24.215], [1.823, 3.734, 23.118], [0.587, 7.668, 19.857], [0.074, 10.395, 22.633], [0.068, 7.869, 22.825], [5.326, 2.297, 24.641], [1.815, 7.548, 24.645], [7.072, 5.246, 19.148], [5.302, 3.75, 20.962], [3.638, 2.015, 16.949], [3.574, 1.148, 24.221], [2.171, 2.928, 15.14], [6.997, 8.063, 19.956], [1.791, 0.076, 16.856], [1.825, 2.297, 24.648], [5.32, 7.545, 24.643], [7.413, 4.394, 16.074], [8.264, 1.305, 20.192], [7.067, 6.398, 24.21], [8.358, 1.274, 12.398], [7.065, 5.143, 22.626], [5.288, 1.163, 17.823], [8.82, 8.985, 23.117], [0.074, 1.146, 24.221], [6.298, 1.533, 15.918], [2.802, 5.537, 15.663], [0.019, 4.4, 20.239], [7.076, 2.618, 22.827], [8.816, 7.547, 24.642], [8.961, 9.44, 20.984], [1.96, 8.575, 21.014], [1.818, 8.985, 23.118], [3.568, 7.868, 22.831], [0.622, 1.167, 14.125], [1.841, 3.886, 21.106], [1.819, 5.105, 24.592], [8.824, 2.298, 24.648], [4.478, 8.057, 17.944], [0.068, 6.399, 24.215], [2.875, 0.852, 14.802], [4.509, 10.033, 16.34], [7.164, 7.082, 17.357], [8.078, 6.931, 19.101], [5.99, 8.645, 16.727], [8.824, 9.359, 12.436], [0.3, 2.385, 19.749], [6.808, 3.187, 13.268], [9.467, 6.36, 20.274], [5.227, 6.572, 15.978], [1.588, 3.671, 12.888], [3.038, 3.897, 16.607], [0.761, 8.415, 16.27], [8.723, 3.781, 21.004], [1.877, 0.82, 20.747], [6.454, 3.159, 15.115], [10.342, 1.543, 17.36], [6.236, 3.031, 18.14], [3.38, 2.552, 19.542], [3.624, 0.061, 18.948], [8.906, 8.287, 14.199], [0.33, 2.945, 14.09], [3.283, 8.018, 15.056], [4.236, 6.47, 20.272], [1.474, 3.472, 17.671], [10.34, 9.738, 17.166], [9.001, 9.879, 15.971]]}, "structure_after_r2SCAN": {"cell_angstrom": [10.5, 10.5, 30.0], "elements": "O Si O O O Si Si Si Si O O Si O O O O Si O O O O O O Si O Si O O O O O Si O O O O Si O O Si O O Si O Si Si O O O Si Si Si Si O Si Si O Si O O O Si Si O O O O O O O O O O Hf O O O Hf Hf Hf O O O Hf O O O O Hf Hf Hf Hf O Hf Hf O O O O O Hf Hf O O O Hf Hf Hf O O O O O O O Hf O O O O O O O Hf O O Hf Hf Hf O O Hf O O O O Hf O O O O O O Hf Ce O O Ta Ta O O O O O O Ta O O O Ta O O O O Ce Ta O O O Ta O", "tags": "100111011111110000011000110101110111101010111000010100011101000001110001222211122121211111112122112221212221222211121112211212122111221122112212111111111111111111111111111", "positions_angstrom": [[5.419, 8.902, 9.519], [4.524, 10.298, 6.015], [1.972, 4.996, 6.561], [3.433, 10.468, 10.153], [4.154, 5.983, 10.659], [2.08, 3.254, 11.43], [3.104, 3.962, 7.131], [8.111, 6.6, 11.31], [6.047, 8.758, 10.978], [0.761, 8.425, 10.566], [6.536, 10.199, 11.51], [1.311, 8.339, 12.086], [1.687, 1.711, 11.097], [7.596, 2.962, 10.624], [4.598, 0.019, 7.653], [3.506, 0.895, 5.352], [0.924, 6.164, 7.026], [7.426, 4.479, 6.408], [9.435, 8.549, 8.725], [10.073, 3.49, 15.642], [7.366, 7.905, 10.731], [1.912, 10.171, 6.957], [0.801, 6.593, 8.595], [9.848, 1.529, 6.359], [2.505, 7.278, 12.084], [3.842, 6.32, 14.891], [3.828, 8.836, 5.791], [6.729, 8.504, 15.001], [4.62, 3.964, 6.464], [9.324, 3.492, 12.833], [3.69, 3.429, 11.09], [10.372, 7.514, 9.568], [3.237, 8.404, 8.31], [6.487, 9.748, 17.945], [4.782, 3.711, 15.517], [4.282, 5.931, 13.38], [2.724, 0.506, 11.507], [7.57, 10.186, 7.608], [8.221, 6.592, 12.909], [2.565, 8.672, 6.835], [0.371, 7.933, 13.303], [9.697, 3.078, 6.766], [8.007, 2.783, 12.181], [3.599, 1.075, 12.787], [4.019, 6.814, 12.043], [2.15, 1.126, 6.235], [9.974, 0.565, 7.672], [9.91, 5.659, 6.642], [6.497, 2.114, 6.995], [3.289, 4.732, 10.153], [7.138, 0.727, 6.425], [8.156, 10.431, 11.514], [8.919, 4.444, 7.114], [8.658, 4.427, 8.733], [4.135, 9.626, 8.938], [7.348, 4.255, 9.666], [5.019, 8.079, 12.019], [10.252, 3.001, 17.201], [6.092, 4.233, 8.61], [1.959, 9.829, 12.336], [2.488, 2.455, 7.131], [8.942, 10.105, 8.49], [6.124, 3.7, 7.067], [1.508, 7.546, 6.352], [8.492, 1.073, 5.58], [7.163, 5.401, 10.769], [8.702, 0.152, 9.999], [9.515, 6.528, 10.513], [3.309, 4.565, 8.596], [6.03, 0.002, 5.479], [0.724, 1.404, 5.502], [1.674, 4.534, 10.495], [3.474, 2.36, 22.694], [5.225, 3.476, 22.975], [-0.022, 4.887, 22.493], [5.218, 4.847, 24.444], [1.333, 5.677, 19.629], [1.742, 1.247, 18.546], [6.988, 9.877, 20.259], [6.977, 0.894, 24.084], [6.975, 10.137, 22.503], [9.447, 7.96, 18.232], [1.724, 10.097, 24.456], [2.693, 8.592, 16.744], [6.972, 7.611, 22.686], [4.975, 9.25, 20.804], [0.262, 10.041, 18.976], [3.983, 4.545, 17.978], [6.931, 2.907, 19.934], [3.635, 8.02, 19.748], [10.111, 0.494, 20.604], [3.745, 0.727, 20.683], [3.463, 4.887, 22.493], [5.964, 4.955, 17.275], [8.728, 3.475, 22.978], [8.721, 4.85, 24.445], [9.536, 4.029, 18.203], [5.706, 1.05, 19.847], [8.73, 10.098, 24.455], [5.225, 10.098, 24.458], [5.222, 8.728, 22.985], [3.429, 4.413, 20.184], [3.472, 10.136, 22.501], [1.941, 7.877, 18.417], [-0.023, 2.36, 22.696], [3.468, 6.138, 24.079], [1.725, 3.478, 22.982], [0.482, 7.468, 19.728], [-0.024, 10.138, 22.497], [-0.029, 7.612, 22.688], [5.228, 2.04, 24.504], [1.717, 7.291, 24.508], [6.994, 5.024, 19.047], [5.201, 3.515, 20.84], [3.56, 1.803, 16.808], [3.476, 0.891, 24.084], [2.09, 2.719, 15.04], [6.907, 7.838, 19.856], [1.701, -0.072, 16.712], [1.728, 2.04, 24.512], [5.223, 7.288, 24.506], [7.339, 4.157, 16.009], [8.167, 1.082, 20.07], [6.97, 6.141, 24.074], [8.405, 1.253, 12.377], [6.968, 4.886, 22.489], [5.208, 0.949, 17.708], [8.723, 8.728, 22.981], [-0.023, 0.889, 24.085], [6.223, 1.311, 15.826], [2.734, 5.292, 15.535], [-0.068, 4.202, 20.127], [6.979, 2.361, 22.691], [8.718, 7.29, 24.505], [8.881, 9.22, 20.842], [1.867, 8.352, 20.878], [1.721, 8.728, 22.982], [3.47, 7.611, 22.694], [0.532, 1.086, 13.979], [1.747, 3.651, 20.972], [1.722, 4.848, 24.455], [8.726, 2.041, 24.511], [4.352, 7.838, 17.813], [-0.029, 6.142, 24.078], [2.723, 0.717, 14.698], [4.417, 9.817, 16.206], [7.042, 6.869, 17.268], [7.99, 6.724, 18.983], [5.881, 8.435, 16.594], [8.87, 9.318, 12.412], [0.191, 2.182, 19.606], [6.749, 3.084, 13.176], [9.383, 6.158, 20.153], [5.146, 6.347, 15.872], [1.554, 3.693, 12.876], [2.998, 3.699, 16.539], [0.622, 8.308, 16.108], [8.642, 3.545, 20.876], [1.787, 0.625, 20.621], [6.387, 2.938, 15.021], [10.235, 1.376, 17.21], [6.14, 2.815, 18.042], [3.311, 2.337, 19.403], [3.516, -0.153, 18.805], [8.944, 8.19, 14.175], [0.264, 2.879, 13.983], [3.178, 7.787, 14.991], [4.165, 6.252, 20.14], [1.408, 3.269, 17.564], [10.231, 9.608, 17.07], [8.872, 9.778, 15.904]]}, "run_times": ["melt and quench of 2 cells with the learned potential PET-MAD, 64 runs (171 atoms): 2,213 to 5,624 s each on 4 vCPUs (AMD EPYC, Intel Xeon).", "r²SCAN relaxation, 128 runs (171 atoms): 453 to 12,162 s each on 16 vCPUs (AMD EPYC, Intel Xeon).", "HSE06 single point, 4 runs (171 atoms): 829 to 1,451 s each on 16 vCPUs (Intel Xeon)."]}